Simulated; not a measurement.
{"material": "amorphous Si₃₈Ba₃₅B₂₇ oxynitride with 19% N", "nominal_atomic_percent": {"B": 11.33, "Ba": 14.68, "N": 11.03, "O": 47.02, "Si": 15.94}, "how_its_cells_were_made": "The learned potential PET-MAD-S 1.6 cooled 6 melts of about 100 atoms (starting temperature 4100 to 4500 K) at 110 to 120 K/ps, with its pressure corrected to DFT's, to 45% of their starting temperature, and then to 300 K in a few ps. VASP, in r²SCAN+rVV10 without spin, then relaxed each glass's atoms and volume at 0 K. Springs kept the hot anions from pairing. So fast a quench leaves more disorder than a real glass has, and the composition may really crystallise or unmix.", "caution": "Some of these results are doubtful; see the notes after them.", "cell": "Number 4 of 6. One cell's values scatter about the glass's.", "atoms_in_the_cell": {"B": 11, "Ba": 15, "N": 11, "O": 47, "Si": 16}, "structure": {"method": "A learned potential's quench, last relaxed in r²SCAN+rVV10 by our DFT code.", "cubic_cell_side_angstrom": 11.516, "positions_angstrom": {"B": [[2.15, 11.47, 3.16], [4.22, 10.43, 2.02], [8.67, 7.63, 7.99], [4.15, 6.1, 4.86], [2.05, 9.71, 10.58], [5.11, 5.18, 6.98], [5.92, 6.5, 9.26], [2.99, 3.73, 8.94], [7.48, 8.86, 4.23], [9.09, 0.54, 10.93], [6.58, 10.41, 2.51]], "Ba": [[6.46, 10.29, 9.65], [3.08, 7.17, 8.02], [2.11, 2.0, 5.7], [7.7, 5.89, 5.57], [6.48, 7.29, 1.0], [8.67, 1.36, 7.57], [6.31, 1.74, 4.0], [11.11, 9.04, 7.6], [10.55, 11.46, 4.2], [10.41, 7.5, 3.01], [1.86, 1.69, 0.56], [9.54, 6.19, 10.54], [7.01, 3.38, 10.4], [4.79, 10.24, 5.77], [11.13, 4.6, 7.55]], "N": [[9.34, 6.55, 7.75], [1.75, 8.8, 0.12], [5.32, 11.06, 2.53], [2.21, 4.62, 1.42], [3.52, 6.03, 3.7], [2.77, 10.84, 2.0], [8.47, 4.09, 3.7], [4.78, 6.2, 6.04], [11.48, 3.79, 0.05], [8.21, 8.88, 8.19], [6.64, 3.09, 1.64]], "O": [[11.29, 4.92, 2.57], [8.04, 0.9, 10.19], [6.27, 5.31, 2.72], [9.02, 3.7, 6.29], [11.51, 1.86, 7.08], [7.82, 7.82, 3.48], [4.16, 9.04, 1.54], [8.94, 8.21, 0.55], [6.89, 6.1, 10.11], [5.48, 5.45, 8.3], [4.59, 1.4, 6.17], [3.14, 3.77, 10.39], [9.63, 3.44, 9.55], [3.62, 2.64, 8.35], [5.26, 7.68, 9.3], [5.15, 3.86, 6.56], [9.24, 10.73, 11.32], [10.91, 3.05, 4.48], [6.22, 2.1, 8.29], [7.12, 10.14, 3.78], [2.75, 6.38, 10.94], [7.32, 8.71, 5.62], [8.39, 5.22, 1.1], [6.88, 10.89, 7.08], [1.81, 8.49, 2.97], [4.13, 3.54, 2.83], [4.72, 4.92, 0.61], [9.87, 9.99, 2.31], [1.73, 4.01, 4.01], [0.12, 9.04, 4.9], [10.07, 1.45, 11.37], [0.4, 6.48, 0.69], [1.57, 1.15, 3.14], [10.79, 11.35, 8.71], [2.66, 8.58, 5.71], [9.34, 10.37, 6.17], [8.71, 1.57, 4.77], [1.92, 9.42, 9.21], [2.65, 10.99, 10.6], [7.28, 10.06, 1.37], [2.31, 4.63, 8.26], [4.18, 10.57, 8.3], [2.11, 10.74, 4.38], [0.45, 2.04, 9.69], [1.83, 0.38, 8.12], [11.33, 5.65, 5.08], [0.55, 7.17, 9.64]], "Si": [[7.72, 4.35, 2.26], [2.89, 4.65, 3.03], [2.78, 10.86, 8.9], [10.68, 2.76, 10.55], [5.39, 4.15, 1.94], [2.5, 9.17, 1.66], [8.93, 9.74, 1.04], [0.13, 4.46, 4.09], [9.24, 3.11, 4.8], [3.19, 4.93, 0.03], [7.98, 9.77, 6.76], [0.51, 4.86, 1.13], [1.68, 9.09, 4.57], [4.97, 2.41, 7.39], [0.29, 1.0, 8.4], [1.3, 7.2, 11.03]]}}, "density": {"method": "The volume that VASP's r²SCAN+rVV10 gave after the learned potential's quench.", "known_error": "It was 4% from the measured density (root mean square) in 45 oxide glasses and dense films.", "g_per_cm3": 3.84}, "thermal_conductivity": {"method": "Calculated by the harmonic theory of Allen and Feldman, in r²SCAN+rVV10 without spin, by our plane-wave PAW DFT code. That relaxed the cell's atoms again at its volume, to 0.003 eV/Å, and found its force constants by perturbation theory, at 500 eV and Γ. They were interpolated to 4×4×4 wavevectors, with the long-ranged forces of the Born charges. A mode's diffusivity sums its couplings to the others by the heat flux, and we gave that sum's delta function a Gaussian's standard deviation of 1.3 meV, which is four spacings of the lower half of the modes. The modes have Bose–Einstein statistics, and the structure is frozen at every temperature. Anharmonicity, the long free paths of sound waves, any electrons' heat and a film's interfaces are left out.", "known_error": "It usually reads low, and it failed its check on films. For about 55 bulk oxide glasses at room temperature, it gave a median 0.8 of the measured value, and 0.65 to 1.1 for eight in ten. About a quarter of those were measured as diffusivities, which we multiplied by our own heat capacities. For 19 oxide and nitride films the median was 0.8 too, but that range was 0.5 to 1.6, and it predicted the changes between one laboratory's films no better than assuming none. In–Zn and In–Ga–Zn oxides read 0.45 to 0.75, and no oxide of Hf or Zr could be checked. Other temperatures are nearly unchecked, and the cold values can be much lower still, as Si₃N₄'s was at 100 K.", "at_300_k_w_per_m_k": 0.439, "along_x_y_and_z_at_300_k_w_per_m_k": [0.472, 0.414, 0.431], "by_temperature_w_per_m_k": {"100 K": 0.276, "150 K": 0.34, "200 K": 0.384, "250 K": 0.415, "300 K": 0.439, "400 K": 0.472, "500 K": 0.492, "600 K": 0.506}}, "dielectric_response": {"method": "Perturbation theory in r²SCAN+rVV10 by our DFT code, on a shifted 2×2×2 mesh, with the ions' part from the harmonic modes at Γ. One soft mode can dominate that part in a cell.", "known_error": "These weren't themselves checked against measurements. In 356 oxide cells both constants were a median 2% above those of a method in VASP, whose static constant erred by about 25% against measured oxides. That one was 1.6 to 1.8 times too high for five of nine films with much La or Zr, and only 0.4 to 0.6 of the four highest measured constants, those of Nb₂O₅, SrTa₂O₆, LaLuO₃ and a bismuth borate.", "electronic_dielectric_constant": 2.91, "static_dielectric_constant": 8.91, "mean_born_charges_e": {"B": 1.92, "Ba": 2.64, "N": -2.09, "O": -1.84, "Si": 3.04}}, "notes_on_the_results": {"caution": ["In this cell, as last relaxed in r²SCAN+rVV10 by our DFT code, boron has only two neighbours within 2 Å at 2 of 11 sites. The learned potential's fast quench often leaves such atoms, which a real glass needn't have. In r²SCAN+rVV10, cells with them typically have a harmonic mode at 1,800 to 2,100 cm⁻¹, which cells without them lack."]}, "run_times": ["r²SCAN+rVV10 relaxation, perturbation theory with a field and Allen–Feldman sums in our DFT code (100 atoms): 474 s on 16 vCPUs (AMD EPYC)."]}